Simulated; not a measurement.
{"formula": "RuIrF6", "space_group": "R-3", "property": "magnetic ground state among collinear orders", "method": {"name": "r²SCAN", "program": "dft", "known_error": "On insulators without a U in our tests, it told rightly whether a magnet has a net moment or is an antiferromagnet in 124 of 135, missed measured ordered moments by 0.4 μB on average, and gave an order to 9 of 22 that really have none. Its competing phases and elements may have used one too. Put on one zero, their energies agreed within 0.13 meV per atom in nine of ten, but about one magnetic run in fifty ended in another state."}, "notes": ["The moments are spins alone, and a site's is that within a sphere whose radius is about 0.4 of its atom's shortest bond. That holds only a third to three quarters of a 4d or 5d ion's spin.", "The values with spin–orbit coupling rest on a further run, with no atom moved and the spins started along c. All the others leave it out.", "The magnetic orders were compared without spin–orbit coupling, which is strong on Ru, and can change which is lowest."], "caution": "Some of these results are doubtful; see the notes after them.", "structure": {"cell": {"a": 4.968, "c": 13.674}, "sites": [["Ru", "3a", 0, 0, 0], ["Ir", "3b", 0, 0, 0.5], ["F", "18f", 0.0036, 0.3388, 0.7511]], "relaxed_in": "r²SCAN", "starting_structure": "a calculated one from the Alexandria database"}, "values": {"magnetic_order": "ferromagnetic", "kind_of_order_is_decided_in_this_method": false, "net_moment_μB_per_formula_unit": 1.0, "magnetisation_T": 0.12, "site_moments_μB": {"Ru": 0.62}, "with_spin_orbit": {"sizes_of_spin_moments_μB": {"Ru": 0.61}, "net_spin_moment_μB_per_formula_unit": 0.98}, "without_it_on_the_same_k_points": {"sizes_of_spin_moments_μB": {"Ru": 0.62}, "net_spin_moment_μB_per_formula_unit": 1.0}, "list_of_orders": [{"order": "parallel spins", "energy_meV_per_magnetic_atom": 0}, {"order": "spins opposed in 2/3 of the Ru–Ru pairs at 4.97 Å and 2/3 at 5.39 Å", "energy_meV_per_magnetic_atom": 0.1}, {"order": "spins opposed in none of the Ru–Ru pairs at 4.97 Å and all at 5.39 Å", "energy_meV_per_magnetic_atom": 0.6}, {"order": "spins opposed in 2/3 of the Ru–Ru pairs at 4.97 Å and 1/3 at 5.39 Å", "energy_meV_per_magnetic_atom": 1.0}]}, "ground_state": {"method": "r²SCAN", "program": "dft", "energy_above_hull_meV_per_atom": 20}, "notes_on_the_results": {"notes": ["By their coarse meshes of k-points, the list's energies can be several meV off.", "The magnetic order is undecided, since the lowest states are too close to rank with confidence. One of them has opposed spins and no net moment, and the values are for another.", "This is the lowest state found from five collinear starts. The list's distances and energies, per Ru, are from rougher runs with fewer k-points, on the structure relaxed from parallel spins. With the full k-points, and relaxed only where that promised a gain, the best other state lies 0.1 meV per Ru higher. In the rougher runs, an opposed order at +0.6 meV per Ru has a gap in r²SCAN that is 0.13 eV wider than parallel spins'. The list leaves out the state without moments, which lies at +338.", "Without a U, the gap in r²SCAN of a compound with moments on an open d shell can be several times too narrow."]}}